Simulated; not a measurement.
{"formula": "AuSn2Bi", "space_group": "R3m", "property": "Bader charges", "method": {"name": "r²SCAN+rVV10, with Bader's analysis of the density", "program": "our DFT code", "known_error": "In our tests on over 100 crystals, our DFT code's and VASP's mean charges of an element differed by 0.01 e in the median, and by about 0.3 e at most, in perchlorates, where our DFT code's match a calculation with all the electrons."}, "notes": ["A Bader charge is not an oxidation state: in a salt it's usually smaller, and in an alloy it also counts how the atoms share the space.", "Our own script averages the atoms' charges, and gives any maximum of the density on a bond between two like atoms of a non-metal or metalloid to those atoms.", "Electrons between the atoms, as in an electride, count as an atom's unless the density has a maximum there.", "The values leave out spin–orbit coupling."], "values": {"mean_charges_e": {"Au": -0.87, "Sn": 0.46, "Bi": -0.06}, "mean_basin_volumes_Å3": {"Au": 25.7, "Sn": 24.3, "Bi": 33.2}}, "structure": {"cell": {"a": 4.28, "c": 20.334}, "sites": [["Au", "3a", 0, 0, 0], ["Sn", "3a", 0, 0, 0.3992], ["Sn", "3a", 0, 0, 0.5976], ["Bi", "3a", 0, 0, 0.8348]], "relaxed_in": "r²SCAN+rVV10", "starting_structure": "a calculated one from the Alexandria database"}, "ground_state": {"method": "r²SCAN+rVV10", "program": "our DFT code", "energy_above_hull_meV_per_atom": 103, "magnetic_order": "none"}, "run_times": {"this_property": ["Our DFT code, r²SCAN+rVV10 single point with Bader charges (4 atoms, 2,048 k-points): 49 s on 4 vCPUs (Intel Xeon)."]}}